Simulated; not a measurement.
{"property": "XPS core-level shifts at a defect", "host": "silicon", "formula": "Si", "space_group": "Fd-3m", "defect": "B on a site of Si next to Ge on a site of Si", "symbol": "B_Si–Ge_Si(-1)", "charge": -1, "series": ["Core-level shifts of Ge in silicon", "Core-level shifts of B in silicon", "Core-level shifts of the host's atoms around a guest on a site of Si next to Ge on a site of Si in silicon"], "method": "Every value is calculated by DFT, and not measured, in the plane-wave PAW program VASP 6.6.1. The cell has 216 sites, on a lattice from r²SCAN in our DFT code, with one mean-value k-point, a cutoff of 410 eV, a finer grid for the density than usual and the PAW files B_GW, Ge_d_GW and Si_GW. The start is the lowest state of this charge in an earlier search of many sites, shapes and spins, in r²SCAN and HSE06. Its relaxation is in the meta-GGA r²SCAN, as a closed shell. That state's bonds, charges and core levels are used to choose at most three atoms, within 5.5 Å of the defect. On that structure, r²SCAN, the screened hybrid HSE06 and the GGA PBEsol give each one's binding energy as the difference of two total energies (ΔSCF), without and with a whole core hole. Its electron leaves the cell, the valence electrons relax, and the atoms and the other core electrons are held. The hole has no spin, and there is no spin–orbit coupling. Such an energy holds a constant of the PAW file, so only its shift is given, from a reference in the same supercell. Our own code aligns each cell with the perfect one by its far atoms' core levels, and takes out the potential of a charged defect's images, as Kumagai and Oba's point charges (Phys. Rev. B 89, 195205) in the crystal's calculated static permittivity. The warm-ups start from neutral atoms' density, which in a charged cell draws a harmless warning from VASP's mixer (BRMIX).", "definitions": "A positive shift is to a higher binding energy. It's that between two peaks of one sample, with one Fermi level, in the limit of few defects. A defect that moves the Fermi level also moves all the peaks together, which isn't counted. A charged defect's own potential is counted, with no screening by free carriers or by a nearby defect of the other sign. The initial-state part is from the Kohn–Sham core level in the ground state, and the screening part is the rest, which is negative where the electrons screen the hole better than at the reference. The final state is the one that an SCF with a closed shell reached, and there are no satellites, widths or intensities. Few atoms lie beside a dilute defect, so a shift doesn't show that its peak could be seen. A small v is a vacancy.", "lab_check": "This method missed its lab check, whose mark was a mean miss of 25%. On 36 shifts of a host's atom with one or two known bonds changed, r²SCAN's mean miss was 0.63 eV, or 56% of the measured shifts' mean size (59% in HSE06 and 52% in PBEsol). Of the 34 that were measured at 0.3 eV or more, it gave 33 the right sign and 1 almost no shift, but it gave the smaller shift of Si–H in silicon the wrong sign. All are lines of O, C, Si, Ge or As, so no metal's line was checked, and none was measured at a lone defect in a bulk crystal. They are of the same bond at a surface, at an interface or in a film, where its strain, screening and charge differ. Our shift was too large in 13 of the 14 where our defect was charged (mostly O–H), and too small in 15 of the 22 where it was neutral. On 6 shifts between two forms of a guest, mostly in heavily doped or implanted samples, r²SCAN's mean miss was 2.55 eV (89%), with every sign right. Most of that miss is from two shifts in SiO₂ between forms of opposite charge, which it made about 2.5 times too large.", "known_error": "In our tests in r²SCAN, a cell about twice as large moved 35 shifts at 16 charged defects by a mean 0.02 eV (1.5% of their mean size) and at most 0.08, and 12 shifts at 6 neutral ones by a mean 0.04 eV (6%) and at most 0.15, at a deep defect in silicon. A cutoff of 600 eV with harder PAW files for the light elements moved 20 shifts by a mean 0.01 eV (0.7%). Like atoms' core levels in the perfect cells differ by up to 0.04 eV, and mostly by under 0.01, so a shift of under 0.1 eV means little. Searching 61 defects again, with three times the random moves, found a lower state at 7 of their 183 stable charges (4%).", "notes": ["With one k-point, atoms that should be alike beside a deep defect in silicon can differ in their places and shifts, and the most shifted of them is the one given. ", "In our test on one pair of gas molecules, the frozen core of this PAW file for B made the B 1s shift 7% larger than all-electron ΔSCF's in PySCF.", "In our tests on a few gas molecules, the frozen core of this PAW file for Si made Si 2p shifts about 10% larger than all-electron ΔSCF's in PySCF with bonds to F or Cl, and about 20% with bonds to O."], "lines": [{"line": "Ge 2p", "atom": "Ge1", "which": "the defect's own Ge", "neighbours_in_r²SCAN": "1 B at 2.15 Å and 3 Si at 2.42 Å", "against": "the line of Ge_Si(0) in the same crystal", "shift_eV": {"r²SCAN": -0.4, "HSE06": -0.4, "PBEsol": -0.37}, "agreement_between_methods": "The three methods agree on the sign. They span 0.03 eV, or 8% of their mean size.", "parts_in_r²SCAN_eV": {"initial_state": -0.44, "screening": 0.04}, "alignment_and_images_included_in_r²SCAN_eV": -0.24, "reference_sites_in_r²SCAN": [{"neighbours": "4 Si at 2.39 to 2.40 Å"}]}, {"line": "B 1s", "atom": "B2", "which": "the defect's own B", "neighbours_in_r²SCAN": "3 Si at 2.07 Å and 1 Ge at 2.15 Å", "against": "the line of B_Si(-1) in the same crystal", "shift_eV": {"r²SCAN": 0.08, "HSE06": 0.07, "PBEsol": 0.08}, "agreement_between_methods": "The three methods agree that it's within 0.1 eV of zero. They span 0.01 eV.", "parts_in_r²SCAN_eV": {"initial_state": 0.12, "screening": -0.04}, "alignment_and_images_included_in_r²SCAN_eV": -0.01, "reference_sites_in_r²SCAN": [{"neighbours": "4 Si at 2.08 Å"}]}, {"line": "Si 2p", "atom": "Si3", "which": "the Si whose bonds the defect changes most, or one of several such, which is on or near a site of its own, 2.1 Å from the nearest part of the defect", "neighbours_in_r²SCAN": "1 B at 2.07 Å and 3 Si at 2.38 to 2.39 Å", "against": "the line of Si in the perfect crystal", "shift_eV": {"r²SCAN": -0.33, "HSE06": -0.33, "PBEsol": -0.3}, "agreement_between_methods": "The three methods agree on the sign. They span 0.03 eV, or 9% of their mean size.", "parts_in_r²SCAN_eV": {"initial_state": -0.35, "screening": 0.02}, "alignment_and_images_included_in_r²SCAN_eV": -0.25, "reference_sites_in_r²SCAN": [{"neighbours": "4 Si at 2.36 Å"}]}], "structure_in_r²SCAN": {"shape": "One Ge lies on a 4-fold site of Si, with 1 B at 2.15 Å and 3 Si at 2.42 Å. One B lies on a 4-fold site of Si, with 3 Si at 2.07 Å and 1 Ge at 2.15 Å. Those two atoms are 2.15 Å apart.", "largest_force_eV_per_Å": 0.03, "triplet_above_the_closed_shell_at_this_structure_and_k_point_eV": 1.08, "nearest_and_most_shifted_atoms": {"columns": "atom, x, y and z (Å from the defect's middle), and initial-state shift (eV; B 1s, Ge 2p and Si 2p) from its own site in the perfect crystal, or for one of the defect's own atoms from its reference", "rows": ["Ge1 -0.620 -0.620 0.621 -0.44", "B2 0.621 0.621 -0.620 +0.12", "Si3 -0.613 1.800 -1.800 -0.35", "Si4 1.800 1.800 0.613 -0.35", "Si5 1.800 -0.613 -1.800 -0.35", "Si6 -2.103 0.592 2.103 -0.29", "Si7 0.592 -2.103 2.103 -0.29", "Si8 -2.103 -2.103 -0.592 -0.29", "Si9 3.261 3.261 -0.572 -0.32", "Si10 0.573 3.261 -3.261 -0.32", "Si11 3.261 0.573 -3.261 -0.32", "Si12 -2.078 3.254 -0.602 -0.31", "Si13 3.254 0.602 2.078 -0.31", "Si14 0.602 3.254 2.078 -0.31", "Si15 3.254 -2.078 -0.602 -0.31", "Si16 0.602 -2.078 -3.254 -0.31"]}, "references": {"B_Si(-1)": "One B lies on a 4-fold site of Si, with 4 Si at 2.08 Å.", "Ge_Si(0)": "One Ge lies on a 4-fold site of Si, with 4 Si at 2.39 to 2.40 Å."}, "primitive_cell_Å": ["0.0000 2.7221 -2.7221", "-2.7221 -2.7221 0.0000", "0.0000 2.7221 2.7221"], "supercell_matrix": [[-3, -6, -3], [-3, 0, 3], [-3, 0, -3]], "nearest_image_Å": 16.3}, "run_times": ["r²SCAN relaxation in VASP, with core levels and a triplet's single point, 3 runs (216 atoms): 905 to 1,297 s each on 16 vCPUs (AMD EPYC).", "r²SCAN relaxation of the perfect cell in VASP, with core levels (216 atoms): 643 s on 16 vCPUs (AMD EPYC).", "r²SCAN single point in VASP, and its Bader charges in critic2 (216 atoms): 1,472 s on 16 vCPUs (AMD EPYC).", "r²SCAN single points without a core hole and with each, in VASP, from a semilocal warm-up, 4 runs (216 atoms): 648 to 1,551 s each on 16 vCPUs (AMD EPYC, Intel Xeon).", "HSE06 single point without a core hole, in VASP, from a semilocal warm-up, 4 runs (216 atoms): 1,165 to 1,481 s each on 16 vCPUs (AMD EPYC, Intel Xeon).", "HSE06 single point with a core hole, in VASP, from a semilocal warm-up, 6 runs (216 atoms): 1,073 to 2,335 s each on 16 vCPUs (AMD EPYC, Intel Xeon).", "PBEsol single points without a core hole and with each, in VASP, from a semilocal warm-up, 4 runs (216 atoms): 422 to 1,104 s each on 16 vCPUs (AMD EPYC, Intel Xeon).", "PBEsol single point without a core hole, in VASP, from a semilocal warm-up (216 atoms): 143 s on 16 vCPUs (Intel Xeon)."]}